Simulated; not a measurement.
{"fragment": "RuO2", "formula": "RuO2", "covered_by": "Si*, 16 in the cell, or 15.7 a nm²", "face": "Ru(0001)", "about": "Part of a network of reactions for the thermal atomic layer deposition of Ru on itself. The slab was cut from the crystal at rev-vdW-DF2's lattice (a = 2.711, c = 4.276 Å), and is 6.4 Å thick, with its lowest 50% of atoms held. In rev-vdW-DF2's tests of this slab with Cl, CO and an adatom, a finer k-mesh than the energies' moved an energy of adsorption by up to 0.01 eV (0.5%), a wider cell (where the site was the same) by 0.01 eV (0.6%), and more held layers by 0.07 eV (3.3%), where the percentages are of those energies' mean size.", "method": "Plane-wave PAW DFT in our DFT code. rev-vdW-DF2 made the structures and vibrations, from starts that learned potentials proposed, and r²SCAN+rVV10, optB88-vdW and RPBE are single points on those structures. optB88-vdW is close kin to rev-vdW-DF2, so their agreement shows little. RPBE has no dispersion, so it binds large fragments too weakly, to the slab and to each other. A star marks what is adsorbed. Energies are electronic, with no zero-point energy unless they say so. PET-MAD ran with D3 dispersion. The slab is Ru64, with its lowest 32 atoms held, in a cell of 1.02 nm² by 22.5 Å, with a dipole correction. Its k-mesh is 2×2 shifted for structures and 3×3 shifted for energies, which are extrapolated from a Gaussian smearing of 0.2 eV. Each energy had a search for lower electronic states. rev-vdW-DF2's also tested for a magnet, and the other methods have spin only where it found one. In a bond or a structure the slab's atoms are marked (s) and the layer's (l), and z is from the slab's highest atom under the layer alone. Atoms count as bonded within 1.22 times the sum of their covalent radii plus 0.1 Å, and hollows of different stacking aren't told apart. Wavenumbers are with the slab held still, so by the reduced mass the stretch of a bond to one of its atoms is too low, by up to about half where that atom is much the lighter. The layer is held still too, so the stretch of a heavy atom's bond to one of its light atoms can be several times too low. The layer serves as the surface. Its atoms stay near their places in the lowest arrangement found in which all touch the slab, and none of the slab's moves by over about 1.8 Å. Each energy is taken against that layer alone. Whatever the equation names is added to the whole layer. Whether such a layer would form, or last at a process's temperature, isn't tested here.", "the_layer_alone_in_rev-vdW-DF2": {"copies_by_their_bonds": {"Si to 3 Ru": 16}, "contacts_of_bonding_length_between_copies": {"Si–Si": 48}}, "known_errors": ["Against 9 binding energies of H, O and small molecules on Ru, Rh and Ir, derived from measurements, the mean absolute error was 0.33 eV (29% of the mean size) in rev-vdW-DF2, 0.49 (43%) in r²SCAN+rVV10, 0.33 (29%) in optB88-vdW and 0.29 (25%) in RPBE. In rev-vdW-DF2, all of them were too strong. RPBE's error is mostly that of NH₃ and two alkanes, which it binds too weakly or not at all. In rev-vdW-DF2, 7 differences between them of over 0.2 eV (0.61 on average) were 25% off, and 100% had the right sign. So rev-vdW-DF2 missed our pass mark (0.2 eV and 25%, with differences under 50% off and 85% right in sign). Trends between faces are barely tested. No measured case had a halogen, a precursor or a large ligand, or was on Mo or a compound.", "In all 26 whole reactions that were checked against tabulated enthalpies (of metal halides, carbonyls and RuO₄), all four methods put the way from the gaseous precursor to the film too far uphill, by a mean 1.6 to 1.9 eV a molecule (47% to 57% of the mean size). Their spread doesn't show this error, and how it's shared among the steps is unknown.", "That check is of clean faces. Among spectators only two values were checked, water's binding among O on Ru and CO's barrier to burning among O on Rh (with 0.44 of a layer, against the measured 0.5), and the mean absolute error was 0.18 eV (20% of the mean size) in rev-vdW-DF2, 0.33 (37%) in r²SCAN+rVV10, 0.18 (21%) in optB88-vdW and 0.27 (30%) in RPBE. These are too few for a pass.", "A lower arrangement may exist. A fragment that is no step's reactant has seldom had such a start.", "Of 161 random states and tops on covered faces, a search twice as long from another seed found one lower by over 0.1 eV for 29 (18%), by 1.12 eV at most, and only a higher one for 25. It found one for 1 of the 2 that had none.", "In 14 random cases with no spin in the narrower cells, VASP's r²SCAN+rVV10 gave the saddles' heights over their two ends within 0.008 eV of this program's on average (1.0% of their mean size), and 0.04 eV at worst."], "search": "The learned potential PET-MAD relaxed 112 starts, and then 64 changes to the lowest. Another learned potential relaxed the lowest again, with more starts. DFT relaxed 5 of the proposed structures.", "reaction": "RuO2(g) → RuO2*", "its_energy_eV": {"covered": {"rev-vdW-DF2": -6.35, "r²SCAN+rVV10": -7.38, "optB88-vdW": -6.35, "RPBE": -5.07, "range": "2.31 eV, 37% of their mean size (1.03 eV without RPBE)", "signs": "agree"}, "clean": {"rev-vdW-DF2": -5.03, "r²SCAN+rVV10": -5.51, "optB88-vdW": -4.96, "RPBE": -3.54}}, "rise_from_the_clean_face_eV": {"rev-vdW-DF2": -1.32, "r²SCAN+rVV10": -1.87, "optB88-vdW": -1.39, "RPBE": -1.54, "range": "0.55 eV, 36% of their mean size (0.55 eV without RPBE)", "signs": "agree"}, "in_rev-vdW-DF2": {"bonded": "Ru to 4 Si; O to 1 Si (×2)", "bonded_on_the_clean_face": "Ru to 3 Ru; O to 2 Ru (×2)", "bonds_to_the_slab_Å": {"Ru1–Si(l)": [2.24, 2.24, 2.54, 2.85], "O2–Si(l)": [1.63], "O3–Si(l)": [1.62]}, "own_bonds_Å": {"Ru1–O2": 2.04, "Ru1–O3": 2.12}, "bader_charge_e": -2.97, "bader_charges_e": {"Ru1": -0.29, "O2": -1.33, "O3": -1.35}, "work_function_eV": {"the_layer_alone": 5.33, "with_it": 5.32}, "structure_Å": "Ru1 0.00 0.00 3.35; O2 -1.76 1.02 3.57; O3 1.83 -1.06 3.46; Si(l) -0.57 -1.61 1.89; Si(l) -1.84 1.06 1.94; Si(l) 2.12 -1.22 1.87; Si(l) 1.11 1.29 1.89"}, "doubts": ["Some of these results are doubtful; see the notes after them."], "notes_on_the_results": {"doubts": ["The layer itself may not last. In rev-vdW-DF2 a structure of it in which a copy rose out of contact with the slab lay 0.62 eV lower, and was set aside."]}, "run_times": ["a search for a fragment's layers with the learned potential PET-MAD (86 atoms): 1,168 s on 16 vCPUs (AMD EPYC).", "anneals by molecular dynamics, and relaxations with a learned potential, and not DFT (80 atoms): 99 s on one shared H100.", "relaxations with a learned potential, and not DFT, 2 runs (80 to 83 atoms): 1 to 27 s each on one shared H100.", "rev-vdW-DF2 relaxation of a slab in our DFT code, 10 runs (80 to 83 atoms): 40 to 449 s each on 16 vCPUs (AMD EPYC, Intel Xeon).", "rev-vdW-DF2 single point on a slab in our DFT code, with a search for lower electronic states, 4 runs (80 to 83 atoms): 19 to 732 s each on 16 vCPUs (AMD EPYC, Intel Xeon).", "a search for a fragment's poses with the learned potential PET-MAD (83 atoms): 794 s on 16 vCPUs (Intel Xeon).", "r²SCAN+rVV10 single point on a slab in our DFT code, with a search for lower electronic states, 2 runs (80 to 83 atoms): 103 to 177 s each on 16 vCPUs (AMD EPYC).", "optB88-vdW single point on a slab in our DFT code, with a search for lower electronic states, 2 runs (80 to 83 atoms): 30 to 64 s each on 16 vCPUs (AMD EPYC, Intel Xeon).", "RPBE single point on a slab in our DFT code, with a search for lower electronic states, 2 runs (80 to 83 atoms): 25 to 39 s each on 16 vCPUs (AMD EPYC).", "rev-vdW-DF2 force constants of an adsorbate by finite differences in our DFT code (83 atoms): 353 s on 16 vCPUs (AMD EPYC)."]}